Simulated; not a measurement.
{"formula": "Cs2TlMoBr6", "space_group": "Fm-3m", "property": "electric field gradients and quadrupole couplings", "method": {"name": "r²SCAN+U+rVV10 (U = 2.7 eV on Mo)", "program": "dft", "known_error": "In our tests on 74 crystals, none a known magnet or with a U, 83 quadrupole couplings lay typically 10% from the measured ones, but small ones can be far off, and in four salts with nearly degenerate d orbitals Fe's Mössbauer splittings were mostly 1.6 to 3 times too large."}, "notes": ["The gradients are for atoms at rest. Vzz is the tensor's principal value of largest size. A coupling is the size of eQVzz/h, for the isotope's tabulated quadrupole moment Q (Stone, IAEA, INDC(NDS)-0833, 2021).", "Spin–orbit coupling is left out, which can move the gradients at and beside Tl. In our tests it moved some heavy elements' by next to nothing, and Bi's in Bi₂Se₃ by over half.", "We haven't compared a gradient at Tl with measurement, so the known error doesn't cover it.", "The gradients are those of the magnetic state, whose order, uneven filling of the orbitals or slight distortion can give a site a gradient or an asymmetry that the structure's symmetry forbids. Where it makes a site's atoms differ, the largest is given. An NQR line leaves out the hyperfine field of that order, which would split it.", "The remaining notes are on the crystal's structure and ground state.", "r²SCAN+U+rVV10 can choose the wrong magnetic order, or give one to a crystal that really has none."], "caution": "The crystal's structure or ground state is in some doubt; see the notes after the results.", "structure": {"cell": {"a": 11.384}, "sites": [["Cs", "8c", 0.25, 0.25, 0.25], ["Tl", "4a", 0, 0, 0], ["Mo", "4b", 0.5, 0.5, 0.5], ["Br", "24e", 0.2705, 0, 0]], "relaxed_in": "r²SCAN+U+rVV10 (U = 2.7 eV on Mo)", "starting_structure": "a calculated one from the Open Quantum Materials Database"}, "values": {"sites": {"Cs": {"Vzz_1e21_V_per_m2": 0.0}, "Tl": {"Vzz_1e21_V_per_m2": -0.052, "asymmetry": 0.0}, "Mo": {"Vzz_1e21_V_per_m2": 0.031, "asymmetry": 0.0, "isotope": "95Mo", "quadrupole_coupling_size_MHz": 0.017, "highest_NQR_line_MHz": 0.005}, "Br": {"Vzz_1e21_V_per_m2": 24.7, "asymmetry": 0.0, "Vzz_axis": "along ⟨100⟩ (towards a neighbouring Mo)", "isotope": "79Br", "quadrupole_coupling_size_MHz": 185, "highest_NQR_line_MHz": 92.3}}}, "ground_state": {"method": "r²SCAN+U+rVV10", "program": "dft", "energy_above_hull_meV_per_atom": 27, "magnetic_order": "antiferromagnetic"}, "notes_on_the_results": {"notes": ["Among the atoms of Br, Vzz lies along 3 different directions.", "By Löwdin's projections, Br's p orbital along the axis of Vzz holds 1.64 electrons, and the two across it 1.88 each on average. These counts move charge from anions to cations, so they compare only between sites with like neighbours, and to about 0.03 electron. In our tests such counts followed large changes of a gradient, but not always those of about 10%.", "The remaining notes are on the crystal's structure and ground state.", "The gap in r²SCAN+U+rVV10 may be too narrow, but a U on Mo or W can also open a gap in a crystal that is really a metal."]}, "run_times": {"this_property": ["r²SCAN+U+rVV10 single point with electric field gradients (20 atoms, 64 k-points, spin-polarised): 35 s on 16 vCPUs (Intel Xeon).", "r²SCAN+U+rVV10 single point (20 atoms, 64 k-points, spin-polarised): 59 s on 16 vCPUs (Intel Xeon).", "Together these used 25 vCPU-minutes."]}}